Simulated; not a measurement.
{"formula": "MgRhIrSn", "space_group": "F-43m", "property": "Mössbauer parameters", "of": {"nucleus": "119Sn"}, "method": {"name": "r²SCAN", "program": "dft", "known_error": "In our tests its isomer shifts missed 27 measured ones by 0.12 mm/s on average, and its splittings were typically a quarter off, and too large for tin(II)."}, "notes": ["The parameters are for atoms at rest. Velocities are for the γ ray of 23.87 keV.", "The isomer shift is against CaSnO₃ or SnO₂, from the density at the nucleus by a straight line that is fitted to the measured shifts of 27 sites. How well it ranks similar crystals hasn't been tested.", "The values leave out spin–orbit coupling."], "values": {"sites": {"Sn": {"isomer_shift_mm_per_s": 1.1, "quadrupole_splitting_mm_per_s": 0}}}, "structure": {"cell": {"a": 6.298}, "sites": [["Mg", "4a", 0, 0, 0], ["Rh", "4c", 0.25, 0.25, 0.25], ["Ir", "4d", 0.75, 0.75, 0.75], ["Sn", "4b", 0.5, 0.5, 0.5]], "relaxed_in": "r²SCAN", "starting_structure": "a calculated one from the Open Quantum Materials Database"}, "ground_state": {"method": "r²SCAN", "program": "dft", "energy_above_hull_meV_per_atom": 1, "magnetic_order": "none"}, "notes_on_the_results": {"notes": ["By Löwdin's projections, Sn's valence shell holds 1.35 s and 3.04 p electrons. These counts move charge from anions to cations, so they compare only between sites with like neighbours, and to about 0.03 electron. In a few test crystals an s electron was worth about +3.6 mm/s of shift, and a p electron −0.4."]}, "run_times": {"this_property": ["r²SCAN single point with electric field gradients, 2 runs (4 atoms): 15 s (18×18×18 k-mesh) and 29 s (25×25×25 k-mesh) on 4 vCPUs (AMD EPYC).", "r²SCAN single point (4 atoms, 15×15×15 k-mesh): 11 s on 4 vCPUs (AMD EPYC).", "Together these used 3.7 vCPU-minutes."]}}